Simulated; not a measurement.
{"series": "Films of Ta2AlC (211 MAX phase) with diffuse faces", "what_changes": "the face and the current's direction", "about": "These values are gathered from the members' own records, and the series may have further members that aren't given here. A pair of members is compared in the methods that have both. The methods disagree on it if two put it in opposite orders, each by more than any stated margin, and it's otherwise too close to tell if one is within that margin. Signs are counted likewise. A percentage is null where the mean size is within the margin. Agreement between methods doesn't show that they're right.", "quantities": [{"quantity": "the resistivity at 10 nm and 295 K, in µΩ cm", "methods_and_checks": ["Plane-wave PAW DFT, on perfect crystals, each at its functional's own 0 K lattice. Each film or square line is a flawless single crystal at 295 K, with the bulk's bands, and with walls that are assumed to scatter every electron diffusely. Grain boundaries, liners, surface states and confinement are left out, so the narrowest widths only show that model's limit. It's solved in the relaxation-time approximation, in which each state takes the transport time of the nearest patch of the Fermi surface in the bulk's full Boltzmann solution for scattering by phonons. A mean is over 192 evenly spread orientations, as for long grains in series. This model passed its lab check on elemental metals' films. With diffuse faces the main method differed from 16 measured rises in resistivity of thin single-crystal films, of 6 elemental metals and nearly all from one laboratory, by 39% on average (12 too low), where our limit for passing is 50%, and gave about half of the one magnet's. It differed from 12 less certain values by a factor of 1.5 on average. An earlier study of this model missed a stricter limit on more films. Lines are unchecked. No compound has a firm check. The indices count a conventional cell whose a, b and c are 3.08, 3.08 and 13.93 Å."], "members": [{"member": "(0001), with the current along [11-20]", "r²SCAN": 11.8, "PBEsol": 11.7, "RPBE": 12.9, "r²SCAN with spin–orbit coupling": 14.1}, {"member": "(0001), with the current at right angles to [11-20]", "r²SCAN": 11.8, "PBEsol": 11.7, "RPBE": 12.9, "r²SCAN with spin–orbit coupling": 14.1}, {"member": "(10-10), with the current along [-12-10]", "r²SCAN": 14.1, "PBEsol": 14.1, "RPBE": 15.3, "r²SCAN with spin–orbit coupling": 16.7}, {"member": "(10-10), with the current at right angles to [-12-10]", "r²SCAN": 77.2, "PBEsol": 70.1, "RPBE": 76.6, "r²SCAN with spin–orbit coupling": 119.0}, {"member": "(11-20), with the current along [1-100]", "r²SCAN": 16.3, "PBEsol": 15.7, "RPBE": 17.1, "r²SCAN with spin–orbit coupling": 19.3}, {"member": "(11-20), with the current at right angles to [1-100]", "r²SCAN": 78.4, "PBEsol": 71.4, "RPBE": 77.8, "r²SCAN with spin–orbit coupling": 121.0}, {"member": "(10-11), with the current along [-12-10]", "r²SCAN": 14.2, "PBEsol": 14.1, "RPBE": 15.4, "r²SCAN with spin–orbit coupling": 16.7}, {"member": "(10-11), with the current at right angles to [-12-10]", "r²SCAN": 75.6, "PBEsol": 68.7, "RPBE": 75.0, "r²SCAN with spin–orbit coupling": 116.0}], "agreement": {"margin": 0.4, "all methods": {"on_each_member's_sign": {"agree": 8, "disagree": 0}, "on_each_pair's_order": {"agree": 26, "disagree": 0, "too_close_to_tell": 2}}, "PBEsol against r²SCAN": {"on_each_member's_sign": {"agree": 8, "disagree": 0}, "on_each_pair's_order": {"agree": 26, "disagree": 0, "too_close_to_tell": 2}, "mean_difference": -2.74, "mean_absolute_difference_as_percent_of_the_mean_size": 7.3, "mean_absolute_difference_in_changes_between_members_as_percent_of_their_mean_size": 10.7}, "RPBE against r²SCAN": {"on_each_member's_sign": {"agree": 8, "disagree": 0}, "on_each_pair's_order": {"agree": 26, "disagree": 0, "too_close_to_tell": 2}, "mean_difference": 0.45, "mean_absolute_difference_as_percent_of_the_mean_size": 2.4, "mean_absolute_difference_in_changes_between_members_as_percent_of_their_mean_size": 2.8}, "r²SCAN with spin–orbit coupling against r²SCAN": {"on_each_member's_sign": {"agree": 8, "disagree": 0}, "on_each_pair's_order": {"agree": 26, "disagree": 0, "too_close_to_tell": 2}, "mean_difference": 17.2, "mean_absolute_difference_as_percent_of_the_mean_size": 45.9, "mean_absolute_difference_in_changes_between_members_as_percent_of_their_mean_size": 60.6}}}]}